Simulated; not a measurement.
{"formula": "RhTiF6", "space_group": "P-1", "property": "orbital make-up of the electronic states", "method": {"name": "r²SCAN+U (U = 1.4 eV on Ti), with Löwdin's projections of the states", "program": "our DFT code", "known_error": "In our tests on eleven compounds of Cr to Ni, VASP's U, which acts on other orbitals than our DFT code's, gave the d states 1 to 9 points more of the valence edge, in one made the lowest empty state another band's, and moved the d states' centre up by up to 0.4 eV and the anion's p down by up to 0.6 in the five where those were compared, while another choice of orbitals often changes a share by 10 to 60% of itself."}, "notes": ["Our DFT code projects the states on free atoms' orbitals, made orthogonal by Löwdin's method, and our own script averages over energy, so counts and shares are approximate.", "A shell's centre is the mean energy of the middle 80% of its filled states, over all its element's atoms, and its marks are the means around their 10% and 90% points. Its count includes its share of the bonds, so a formally empty shell has one too.", "What a shell has below the lowest energy that is counted, as in the 2s bands of N, O and F, is left out, so its count can be short.", "Energies are from the valence-band top, and states are counted down to −12 eV. A shell may have gaps between its marks, so its centre is a mean and needn't be a level. Weight in a distant band can pull a mark far out, and the centre too.", "The U lowers the filled states of the shell that it acts on and raises the empty ones, so these figures depend on its size.", "The shares of the highest filled and the lowest empty state are means over any states that are degenerate with them. Those within 0.3 eV can differ, since a flatter band nearby can outweigh that state.", "The rest of the states lies in shells that aren't named, such as most elements' outer s, or in no orbital, as between the atoms. Most metals' empty p shells aren't projected on, so their neighbours' counts and shares take in part of that weight.", "The remaining notes are on the crystal's structure and ground state.", "r²SCAN+U can choose the wrong magnetic order, or give one to a crystal that really has none."], "caution": "The crystal's structure or ground state is in some doubt; see the notes after the results.", "structure": {"cell": {"a": 5.018, "b": 5.139, "c": 5.425, "alpha": 63.25, "beta": 89.66, "gamma": 61.3}, "sites": [["Rh", "1a", 0, 0, 0], ["Ti", "1f", 0.5, 0, 0.5], ["F", "2i", 0.1335, 0.134, 0.254], ["F", "2i", 0.2525, 0.1405, 0.7342], ["F", "2i", 0.4251, 0.437, 0.28]], "relaxed_in": "r²SCAN+U (U = 1.4 eV on Ti)", "starting_structure": "a calculated one from the Alexandria database"}, "values": {"filled_shells": {"Rh 4d": {"electrons_per_atom": 7.4, "centre_eV": -1.11, "lower_mark_eV": -6.1, "upper_mark_eV": -0.2}, "Ti 3d": {"electrons_per_atom": 1.7, "centre_eV": -6.09, "lower_mark_eV": -7.5, "upper_mark_eV": -2.3}, "F 2p": {"electrons_per_atom": 5.5, "centre_eV": -5.25, "lower_mark_eV": -6.9, "upper_mark_eV": -4.0}}, "shares_within_0.3_eV_of_the_valence_band_top_percent": {"Rh 4d": 75, "F 2p": 17, "Ti 3d": 4, "the rest": 4}, "shares_within_0.3_eV_of_the_conduction_band_bottom_percent": {"Rh 4d": 50, "Ti 3d": 32, "F 2p": 12, "the rest": 6}, "shares_of_the_highest_filled_state_percent": {"Rh 4d": 73, "F 2p": 21, "Ti 3d": 1, "the rest": 4}, "shares_of_the_lowest_empty_state_percent": {"Rh 4d": 50, "Ti 3d": 36, "F 2p": 8, "the rest": 6}}, "ground_state": {"method": "r²SCAN+U", "program": "our DFT code", "energy_above_hull_meV_per_atom": 65, "magnetic_order": "antiferromagnetic"}, "notes_on_the_results": {"notes": ["The remaining notes are on the crystal's structure and ground state.", "The crystal has moments on Rh, which has no U, and in our tests on such compounds the gap in r²SCAN+U was typically a third of HSE06's.", "The ground state leaves out spin–orbit coupling, which is strong on Rh, and can change or remove the moments, and with them the order and any gap."]}, "run_times": {"this_property": ["Our DFT code, r²SCAN+U single point with density of states (16 atoms, 108 k-points, 1,008-point k-mesh for the density of states, spin-polarised): 81 s on 16 vCPUs (AMD EPYC)."]}}